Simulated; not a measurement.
{"formula": "Ca2PtGaO6", "space_group": "P2_1/c", "property": "electric field gradients and quadrupole couplings", "method": {"name": "r²SCAN", "program": "dft", "known_error": "In our tests on 74 crystals, 83 quadrupole couplings of various elements lay typically 10% from the measured ones, and within 25% four times in five, though small ones can be far off."}, "notes": ["The gradients are for atoms at rest. Vzz is the tensor's principal value of largest size. A coupling is the size of eQVzz/h, for the isotope's tabulated quadrupole moment Q (Stone, IAEA, INDC(NDS)-0833, 2021). A site's number counts its element's sites in the structure's order.", "Spin–orbit coupling is left out, which can move the gradients at and beside Pt. In our tests it moved some heavy elements' by next to nothing, and Bi's in Bi₂Se₃ by over half."], "caution": "Some of these results are doubtful; see the notes after them.", "values": {"sites": {"Ca": {"Vzz_1e21_V_per_m2": -2.36, "asymmetry": 0.27, "isotope": "43Ca", "quadrupole_coupling_size_MHz": 2.33, "highest_NQR_line_MHz": 0.495}, "Pt": {"Vzz_1e21_V_per_m2": null}, "Ga": {"Vzz_1e21_V_per_m2": -1.12, "asymmetry": 0.51, "Vzz_axis": "at 13° to its shortest bond (to O)", "isotope": "69Ga", "quadrupole_coupling_size_MHz": 4.63, "highest_NQR_line_MHz": 2.41}, "O1": {"Vzz_1e21_V_per_m2": 12.7, "asymmetry": 0.12, "isotope": "17O", "quadrupole_coupling_size_MHz": 7.86, "highest_NQR_line_MHz": 2.35}, "O2": {"Vzz_1e21_V_per_m2": 12.9, "asymmetry": 0.11, "isotope": "17O", "quadrupole_coupling_size_MHz": 7.99, "highest_NQR_line_MHz": 2.39}, "O3": {"Vzz_1e21_V_per_m2": 12.8, "asymmetry": 0.06, "isotope": "17O", "quadrupole_coupling_size_MHz": 7.89, "highest_NQR_line_MHz": 2.37}}}, "structure": {"cell": {"a": 5.36, "b": 5.5, "c": 9.304, "beta": 125.08}, "sites": [["Ca", "4e", 0.2364, 0.056, 0.75], ["Pt", "2a", 0, 0, 0], ["Ga", "2d", 0.5, 0, 0.5], ["O", "4e", 0.1525, 0.2015, 0.4531], ["O", "4e", 0.2526, 0.7041, 0.4517], ["O", "4e", 0.3439, 0.025, 0.2515]], "relaxed_in": "r²SCAN", "starting_structure": "a calculated one from the Alexandria database"}, "ground_state": {"method": "r²SCAN", "program": "dft", "energy_above_hull_meV_per_atom": 49, "magnetic_order": "none"}, "notes_on_the_results": {"notes": ["In 10²¹ V/m², Vzz comes out as +11.9 (asymmetry 0.06) at Pt. That isn't given as a value, since it's what is left of large parts that cancel, on which our codes have disagreed.", "By Löwdin's projections, Ga's p orbital along the axis of Vzz holds 0.46 electrons, and the two across it 0.45 each on average. These counts move charge from anions to cations, so they compare only between sites with like neighbours, and to about 0.03 electron. In our tests an imbalance of under 0.2 electron followed the gradient poorly.", "At Ca, O1, O2 and O3, a coarser mesh of k-points may change the gradient by up to a quarter, or by 0.04 × 10²¹ V/m² where it is small."]}, "run_times": {"this_property": ["r²SCAN single point with electric field gradients, 2 runs (20 atoms): 15 s (392 k-points) and 41 s (840 k-points) on 16 vCPUs (AMD EPYC).", "r²SCAN single point (20 atoms, 392 k-points): 29 s on 16 vCPUs (AMD EPYC).", "Together these used 23 vCPU-minutes."]}}